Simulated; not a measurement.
{"formula": "Gd3BiO3", "space_group": "C2/m", "property": "infrared spectrum", "method": {"name": "r²SCAN, from the harmonic vibrations at Γ and the Born charges, with those charges from Berry phases, and with the electronic permittivity in PBEsol", "program": "dft", "known_error": "In our tests of r²SCAN on 200 measured infrared and Raman lines of 41 crystals, half of the frequencies were within 1.6% and nine in ten within 7%, soft ones worst, but no intensity was compared with a measurement; none of those tests was on a magnet."}, "notes": ["By symmetry, the optical modes are 14Ag + 7Bg, seen in Raman spectra alone; and 6Au + 12Bu, seen in infrared spectra alone.", "Only a few kinds of bond are examined in naming a mode's motion, so it may also stretch others.", "The magnetic order has less symmetry than the atoms, and the modes are averaged over its domains, so any splitting that it causes is left out.", "The lines are at their harmonic, transverse frequencies. Stability away from Γ wasn't calculated. Intensities are areas, averaged over directions and for a mole of the formula as it's written. A relative one has the largest as 100, and is null where symmetry forbids the line. Brackets give the direction of the field that is absorbed. Only the main shares of the kinetic energy are given.", "The values leave out spin–orbit coupling.", "The remaining notes are on the crystal's structure and ground state.", "r²SCAN can choose the wrong magnetic order, or give one to a crystal that really has none."], "caution": "The crystal's structure or ground state is in some doubt; see the notes after the results.", "values": {"infrared_active_lines": 18, "strongest_line_cm-1": null}, "structure": {"cell": {"a": 13.318, "b": 3.953, "c": 11.896, "beta": 118.63}, "sites": [["Gd", "4i", 0.1212, 0, 0.4404], ["Gd", "4i", 0.1292, 0, 0.9025], ["Gd", "4i", 0.347, 0, 0.7952], ["Bi", "4i", 0.3799, 0, 0.3195], ["O", "4i", 0.0626, 0, 0.1958], ["O", "4i", 0.3104, 0, 0.5912], ["O", "4i", 0.339, 0, 0.9873]], "relaxed_in": "r²SCAN", "starting_structure": "a calculated one from the Materials Project"}, "ground_state": {"method": "r²SCAN", "program": "dft", "energy_above_hull_meV_per_atom": 8, "magnetic_order": "antiferromagnetic"}, "notes_on_the_results": {"notes": ["HSE06 gave no electronic permittivity. The response to a field didn't converge with the k-points of our usual mesh, and no finer one was run. So PBEsol stood in for HSE06. In our tests PBEsol+U's value was 8 to 34% above HSE06's in seven magnets, and 81% in one with a narrow gap, so it doesn't compare well with another crystal's in HSE06. In PBEsol the least direct gap is only 0.25 eV, under our limit of 0.3 eV, below which the response to a field may not be converged. The response to a field didn't converge with the k-points of our usual mesh, and a run on a finer one gave no result. The DFT code puts the error of ε∞ at 1.9. So the spectrum's numbers are only as calculated, and none but the number of lines counts as a value.", "The Born charges, as means over directions and each element's atoms, are 4.31 for Gd, −2.90 for Bi and −3.34 for O. A line's dipole needn't follow from the mean Born charges, since their principal values run from 3.00 to 5.27 for Gd, from −4.22 to −2.05 for Bi and from −5.03 to −2.02 for O.", "The highest longitudinal wave lies at 525 cm⁻¹.", "The remaining notes are on the crystal's structure and ground state.", "The ground state's band edges weren't searched for again with spin–orbit coupling, so its gap with that may be too wide.", "At its size, the gap in r²SCAN is typically 20 to 40% too narrow, by our tests, and can be under half the real one."]}, "run_times": {"this_property": ["r²SCAN finite-difference Γ-point phonons with their ground state (28 atoms, 90 k-points, spin-polarised): 2.2 h on 16 vCPUs (AMD EPYC).", "r²SCAN single point with Berry-phase polarisation, 43 runs (28 atoms, 120 k-points, spin-polarised): 7.5 to 16 min each on 16 vCPUs (AMD EPYC), summing to 8.1 h.", "HSE06 single point (28 atoms, 18 k-points, spin-polarised): 61 min on 16 vCPUs (Intel Xeon).", "HSE06 DFPT permittivity and Born charges with their ground state (28 atoms, 18 k-points, spin-polarised): 70 min on 32 vCPUs (AMD EPYC).", "PBEsol single point, 2 runs (28 atoms, spin-polarised): 22 s (18 k-points) and 61 s (90 k-points) on 16 vCPUs (AMD EPYC).", "PBEsol single point with band energies, 2 runs (28 atoms, 90 k-points, spin-polarised): 95 s (bands at 45 k-points) and 3.8 min (bands at 146 k-points) on 16 vCPUs (AMD EPYC).", "PBEsol DFPT permittivity and Born charges with their ground state, 2 runs (28 atoms, spin-polarised): 25 min (90 k-points, 384-point k-mesh for the field's response in a reduced basis) and 4.1 h (315 k-points) on 32 vCPUs (Intel Xeon).", "Together these used 364 vCPU-hours."]}}